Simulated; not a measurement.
{"formula": "GdMgIn", "space_group": "P-62m", "property": "electric field gradients and quadrupole couplings", "method": {"name": "r²SCAN", "program": "dft", "known_error": "In our tests on 74 crystals, none a known magnet or with a U, 83 quadrupole couplings lay typically 10% from the measured ones, but small ones can be far off, and in four salts with nearly degenerate d orbitals Fe's Mössbauer splittings were mostly 1.6 to 3 times too large."}, "notes": ["The gradients are for atoms at rest. Vzz is the tensor's principal value of largest size. A coupling is the size of eQVzz/h, for the isotope's tabulated quadrupole moment Q (Stone, IAEA, INDC(NDS)-0833, 2021). A site's number counts its element's sites in the structure's order.", "Spin–orbit coupling is left out, which can move the gradients at and beside Gd and In. In our tests it moved some heavy elements' by next to nothing, and Bi's in Bi₂Se₃ by over half.", "The gradient at Gd is less sure than the known error says: in our tests on three metals, Gd's was 0.4 to 1.6 times the measured one.", "The remaining notes are on the crystal's structure and ground state.", "r²SCAN can choose the wrong magnetic order in a metal."], "caution": "Some of these results are doubtful; see the notes after them.", "structure": {"cell": {"a": 7.581, "c": 4.692}, "sites": [["Gd", "3f", 0.4322, 0, 0], ["Mg", "3g", 0.7586, 0, 0.5], ["In", "1a", 0, 0, 0], ["In", "2d", "1/3", "2/3", 0.5]], "relaxed_in": "r²SCAN", "starting_structure": "a calculated one from the Materials Project"}, "values": {"sites": {"Gd": {"Vzz_1e21_V_per_m2": -12.1, "asymmetry": 0.94, "isotope": "155Gd", "quadrupole_coupling_size_MHz": 372, "highest_NQR_line_MHz": 212}, "Mg": {"Vzz_1e21_V_per_m2": 0.24, "asymmetry": 0.91, "isotope": "25Mg", "quadrupole_coupling_size_MHz": 1.18, "highest_NQR_line_MHz": 0.316}, "In1": {"Vzz_1e21_V_per_m2": -2.73, "asymmetry": 0.37, "Vzz_axis": "along c", "isotope": "115In", "quadrupole_coupling_size_MHz": 50.9, "highest_NQR_line_MHz": 8.38}, "In2": {"Vzz_1e21_V_per_m2": -7.57, "asymmetry": 0.07, "Vzz_axis": "along c", "isotope": "115In", "quadrupole_coupling_size_MHz": 141, "highest_NQR_line_MHz": 23.5}}}, "ground_state": {"method": "r²SCAN", "program": "dft", "energy_above_hull_meV_per_atom": 0, "magnetic_order": "antiferromagnetic"}, "notes_on_the_results": {"notes": ["By Löwdin's projections, In1's p orbital along the axis of Vzz holds 1.25 electrons, and the two across it 1.10 each on average; In2's p orbital along the axis of Vzz holds 1.02 electrons, and the two across it 1.03 each on average. These counts move charge from anions to cations, so they compare only between sites with like neighbours, and to about 0.03 electron. In our tests an imbalance of under 0.2 electron followed the gradient poorly.", "At Gd and Mg, a coarser mesh of k-points may change the gradient by up to a quarter, or by 0.04 × 10²¹ V/m² where it is small.", "The gradients are those of the magnetic state, whose order, uneven filling of the orbitals or slight distortion can give a site a gradient or an asymmetry that the structure's symmetry forbids. Where it makes a site's atoms differ, the largest is given. Vzz runs from −12.1 to −11.7 at Gd and from +0.22 to +0.24 at Mg. An NQR line leaves out the hyperfine field of that order, which would split it.", "Where the asymmetry is near 1, Vzz's sign and axis say little.", "The remaining notes are on the crystal's structure and ground state.", "In its magnetic order, a distortion strains the crystal by up to 0.2% and shifts atoms by up to 0.01 Å, which is averaged out in the structure that is given."]}, "run_times": {"this_property": ["r²SCAN single point with electric field gradients, 2 runs (18 atoms, spin-polarised): 69 s (192 k-points) and 2.0 min (432 k-points) on 16 vCPUs (AMD EPYC).", "r²SCAN single point (18 atoms, 264 k-points, spin-polarised): 1.9 min on 16 vCPUs (AMD EPYC).", "Together these used 80 vCPU-minutes."]}}